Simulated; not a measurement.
{"formula": "K2NaCrH6", "space_group": "Fm-3m", "property": "Bader charges", "method": {"name": "r²SCAN, with Bader's analysis of the density", "program": "our DFT code", "known_error": "In our tests on over 100 crystals, our DFT code's and VASP's mean charges of an element differed by 0.01 e in the median, and by about 0.3 e at most, in perchlorates, where our DFT code's match a calculation with all the electrons."}, "notes": ["A Bader charge is not an oxidation state: in a salt it's usually smaller, and in an alloy it also counts how the atoms share the space.", "Our own script averages the atoms' charges, and gives any maximum of the density on a bond between two like atoms of a non-metal or metalloid to those atoms.", "The remaining notes are on the crystal's structure and ground state.", "r²SCAN can choose the wrong magnetic order, or give one to a crystal that really has none."], "caution": "The crystal's structure or ground state is in some doubt; see the notes after the results.", "values": {"mean_charges_e": {"K": 0.8, "Na": 0.84, "Cr": 1.27, "H": -0.62}, "mean_basin_volumes_Å3": {"K": 20.2, "Na": 9.8, "Cr": 11.3, "H": 12.0}}, "structure": {"cell": {"a": 8.108}, "sites": [["K", "8c", 0.25, 0.25, 0.25], ["Na", "4a", 0, 0, 0], ["Cr", "4b", 0.5, 0.5, 0.5], ["H", "24e", 0.2842, 0, 0]], "relaxed_in": "r²SCAN", "starting_structure": "a calculated one from the Alexandria database"}, "ground_state": {"method": "r²SCAN", "program": "our DFT code", "energy_above_hull_meV_per_atom": 0, "magnetic_order": "antiferromagnetic"}, "notes_on_the_results": {"notes": ["The remaining notes are on the crystal's structure and ground state.", "Without a U, the gap in r²SCAN of a compound with moments on an open d shell can be several times too narrow."]}, "run_times": {"this_property": ["Our DFT code, r²SCAN single point with Bader charges (20 atoms, 216 k-points, spin-polarised): 19 s on 16 vCPUs (AMD EPYC)."]}}